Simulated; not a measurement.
{"formula": "CdGa2Te4", "space_group": "I-4", "property": "surface energy and band edges", "of": {"face": "(0 0 1)", "terminations": ["Ga, with 2 Te at 1.31 Å beneath it as cut", "2 Te, with CdGa at 1.63 Å beneath it as cut"]}, "method": {"name": "r²SCAN+rVV10 on a slab", "program": "dft"}, "notes": ["The cut breaks 5.3 Ga–Te (2.64 Å) bonds per nm², for the two new faces together.", "The slab's two sides differ, so its energy and stress are their means, and any pair of numbers is in the order of the terminations.", "The slab is bare and stoichiometric. A learned potential (PET-OMat) chose its cut.", "The values leave out spin–orbit coupling.", "The remaining notes are on the crystal's structure and ground state.", "The gap in r²SCAN+rVV10 is typically 20 to 30% too narrow, by our tests.", "With spin–orbit coupling a gap in r²SCAN+rVV10 is usually too narrow, so it needn't be nearer the real one than the gap without."], "caution": "Some of these results are doubtful; see the notes after them.", "values": {"mean_surface_energy_J_per_m2": null, "ionisation_energy_eV": null, "electron_affinity_eV": null}, "structure": {"cell": {"a": 6.166, "c": 11.767}, "sites": [["Cd", "2a", 0, 0, 0], ["Ga", "2b", 0, 0, 0.5], ["Ga", "2c", 0, 0.5, 0.25], ["Te", "8g", 0.2238, 0.2481, 0.6386]], "relaxed_in": "r²SCAN+rVV10", "starting_structure": "a measured one from the Crystallography Open Database", "slab": {"atoms": 56, "thickness_A": 23.5, "surface_cell": {"a": 8.72, "b": 8.72, "gamma": 90.0}}}, "ground_state": {"method": "r²SCAN+rVV10", "program": "dft", "energy_above_hull_meV_per_atom": 0, "magnetic_order": "none"}, "notes_on_the_results": {"notes": ["As cut, the slab has an electric field inside, from a polar cut or from charge that passes between its sides, and it wasn't relaxed. Another termination of this face needn't have one. Such a field tilts a slab's levels, and makes its energy depend on its thickness. So its figures are unreliable, and none is given as a value."], "on_the_method": {"known_error": "None applies, since it gives no value."}}, "run_times": {"this_property": ["The learned potential PET-OMat, first guess at the structure, which DFT may not use (7 atoms): 7 s on 4 vCPUs (AMD EPYC).", "The learned potential PET-OMat, screening and relaxations of candidate slabs, 4 runs (at most 128 atoms): from 66 s (1 face) to 4.0 min (13 faces) on 16 vCPUs, summing to 8.0 min.", "r²SCAN+rVV10 single point, 26 runs: from 11 s (14 atoms, 40 k-points) to 3.1 min (56 atoms, 45 k-points, cell with vacuum) on 16 vCPUs (AMD EPYC), summing to 31 min.", "r²SCAN+rVV10 single point, 4 runs: from 10 s (7 atoms, 54 k-points) to 23 s (14 atoms, 45 k-points) on 4 vCPUs (AMD EPYC), summing to 62 s.", "r²SCAN+rVV10 single point, 2 runs (7 atoms): 40 s (64 k-points) and 2.1 min (960 k-points) on 4 vCPUs.", "r²SCAN+rVV10 relaxation in a fixed cell, 4 runs (cell with vacuum): from 81 s (56 atoms, 4 k-points, 9 steps) to 3.3 min (84 atoms, 4 k-points, 9 steps) on 16 vCPUs (AMD EPYC), summing to 8.4 min.", "r²SCAN+rVV10 single point with band energies, 2 runs (cell with vacuum): 3.6 min (56 atoms, 15 k-points, bands at 17 k-points) and 5.5 min (84 atoms, 6 k-points, bands at 14 k-points) on 16 vCPUs (AMD EPYC).", "r²SCAN+rVV10 single point with band energies, 2 runs (7 atoms, bands at 1 k-point): 6 s (32 k-points) and 8 s (4×4×4 k-mesh) on 4 vCPUs (AMD EPYC).", "HSE06 single point with band energies (7 atoms, 4×4×4 k-mesh, bands at 1 k-point): 20 s on 16 vCPUs (AMD EPYC 9R45).", "HSE06 single point, 2 runs (cell with vacuum): 3.7 min (56 atoms, 4 k-points) and 4.5 min (42 atoms, 6 k-points) on 16 vCPUs (AMD EPYC).", "Together these used 18 vCPU-hours.", "These runs were for 8 cuts of its faces together."]}}